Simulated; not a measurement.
{"formula": "Eu(NH3)(BH4)2", "space_group": "Pnma", "property": "relaxed structure and formation energy", "method": {"name": "r²SCAN", "program": "dft", "known_error": "On compounds other than oxides and halides in our tests, it missed measured formation enthalpies by 0.06 eV per atom and volumes by 1.6% on average. Its competing phases and elements may have used any of our builds. Put on one zero, their energies agreed within 0.13 meV per atom in nine of ten, but about one magnetic run in fifty ended in another state."}, "notes": ["The hull is built from a list of measured and predicted phases of these elements, in the same method. Most of those were relaxed by a learned potential and then loosely by DFT, which in a few left the potential's cell as it was.", "The formation energy leaves out zero-point energy, which matters with so much hydrogen, and in our tests those of compounds rich in N–H bonds lay 0.06 to 0.19 eV per atom below their measured enthalpies.", "A label such as H1 counts that element's sites, in the structure's order.", "r²SCAN can make the volume of a compound of divalent Eu 5% too small.", "r²SCAN can choose the wrong magnetic order, or give one to a crystal that really has none."], "values": {"formation_energy_eV_per_atom": -0.413, "energy_above_hull_meV_per_atom": 0, "cohesive_energy_eV_per_atom": 3.42, "band_gap_eV": 1.58, "gap_is_direct": true, "least_direct_gap_eV": 1.58, "density_g_per_cm3": 2.54, "volume_Å3_per_atom": 8.67, "magnetic_order": "ferromagnetic", "kind_of_order_is_decided_in_this_method": true, "net_moment_μB_per_formula_unit": 7.0, "dimensions_of_bonding": 3, "is_polar": false, "nearest_neighbours_Å": {"N–H": 1.02, "H–B": 1.21, "H–Eu": 2.45}, "neighbours": {"N": "3 H at 1.02 Å and 1 Eu at 2.62 Å", "H1 and H4": "1 B at 1.21 to 1.22 Å and 1 Eu at 2.63 to 2.82 Å", "H2 and H7": "1 N at 1.02 Å", "H3 and H8": "1 B at 1.23 Å and 2 Eu at 2.55 to 2.76 Å", "H5 and H6": "1 B at 1.22 Å and 1 Eu at 2.45 to 2.48 Å", "Eu": "11 H at 2.45 to 2.82 Å and 1 N at 2.62 Å", "B1 and B2": "4 H at 1.21 to 1.23 Å"}, "shortest_distances_of_other_pairs_Å": {"Eu–B": 2.88}, "lowest_mixture_of_other_formulas": [{"formula": "Eu(NH3)2(BH4)2", "space_group": "Pbcn", "share_of_atoms": 0.633, "formation_energy_eV_per_atom": -0.41, "structure_is_by_analogy": true}, {"formula": "Eu(BH4)2", "space_group": "C2/c", "share_of_atoms": 0.367, "formation_energy_eV_per_atom": -0.409, "structure_is_by_analogy": true}], "energy_above_that_mixture_meV_per_atom": -3}, "structure": {"cell": {"a": 12.625, "b": 4.941, "c": 8.334}, "sites": [["N", "4c", 0.1224, 0.25, 0.0729], ["H", "4c", 0.0414, 0.25, 0.5211], ["H", "4c", 0.0946, 0.25, 0.9586], ["H", "4c", 0.2471, 0.25, 0.561], ["H", "4c", 0.3613, 0.25, 0.3971], ["H", "4c", 0.4201, 0.25, 0.8206], ["H", "8d", 0.05, 0.0503, 0.7317], ["H", "8d", 0.0907, 0.0858, 0.1283], ["H", "8d", 0.2272, 0.0502, 0.352], ["Eu", "4c", 0.3295, 0.25, 0.085], ["B", "4c", 0.0162, 0.25, 0.6626], ["B", "4c", 0.266, 0.25, 0.4168]], "relaxed_in": "r²SCAN", "before_relaxation": {"source": "a guess, made by putting other elements into another crystal's structure, and relaxing or resizing it with learned potentials", "space_group": "P2_12_12_1", "cell": {"a": 4.825, "b": 8.822, "c": 12.465}, "sites": [["N", "4a", 0.2359, 0.1907, 0.3801], ["H", "4a", 0.0089, 0.5247, 0.4566], ["H", "4a", 0.0368, 0.0868, 0.7833], ["H", "4a", 0.0517, 0.1549, 0.4108], ["H", "4a", 0.0533, 0.912, 0.2818], ["H", "4a", 0.0884, 0.4635, 0.9286], ["H", "4a", 0.1172, 0.8766, 0.9143], ["H", "4a", 0.1973, 0.7286, 0.457], ["H", "4a", 0.2333, 0.7018, 0.907], ["H", "4a", 0.2348, 0.4262, 0.0738], ["H", "4a", 0.2377, 0.1101, 0.6441], ["H", "4a", 0.2396, 0.2807, 0.7468], ["Eu", "4a", 0.2441, 0.1809, 0.1726], ["B", "4a", 0.2209, 0.5936, 0.4785], ["B", "4a", 0.24, 0.1417, 0.7389]]}}, "notes_on_the_results": {"notes": ["DFT reaches this structure both by itself and after a learned potential has taken the relaxation's first steps. No distortion of lower symmetry was looked for, except any that an order of spins or orbitals brings, so the crystal may be unstable against one.", "The crystal's relaxation began in space group P2_12_12_1 with 60 atoms in the primitive cell, and ended within 0.03 Å of the higher symmetry of space group Pnma.", "The formation energy is relative to N₂ molecules, H₂ molecules, distorted bcc Eu (antiferromagnetic in r²SCAN) and α-rhombohedral B.", "No other structure of this formula was found to lie lower.", "The band gap is direct, at a point near k = (0, 0.18, 0). Both edges of the gap belong to the majority spin. The valence bands are as high at Γ, to within 0.01 eV. r²SCAN puts europium's filled 4f states too high, so the real gap may be much wider than r²SCAN's. Here k is in the reciprocal axes of the conventional cell."]}, "run_times": {"relaxation_and_ground_state": ["The learned potential PET-OMat, first guess at the structure, which DFT may not use (60 atoms): 20 s on 4 vCPUs (AMD EPYC).", "r²SCAN single point, 15 runs (spin-polarised): from 12 s (60 atoms, 12 k-points, light settings) to 41 s (120 atoms, 8 k-points, light settings) on 16 vCPUs, summing to 4.8 min.", "r²SCAN relaxation, 8 runs (60 atoms, spin-polarised): from 46 s (12 k-points, 6 steps) to 99 s (24 k-points, 8 steps) on 16 vCPUs (Intel Xeon), summing to 9.4 min.", "r²SCAN single point with band energies, 3 runs (60 atoms, 96 k-points, spin-polarised): from 60 s (bands at 12 k-points) to 76 s (bands at 55 k-points) on 16 vCPUs (Intel Xeon), summing to 3.4 min.", "Together these used 4.7 vCPU-hours."]}}